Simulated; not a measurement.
{"formula": "Ti4Fe3Ni", "space_group": "Pmmm", "property": "optical response and colour of a metal", "method": {"name": "r²SCAN", "program": "dft", "known_error": "In our tests on 21 metals, its reflectance near 633 nm missed the measured one by 4 percentage points in the median, but by 19 to 28 in copper, TiN and AuAl₂, and in an earlier test by 38 in VN."}, "notes": ["The spectrum is that of independent particles, without local fields or spin–orbit coupling. The free electrons' damping isn't calculated, but taken as 0.1 eV. The transitions between bands are smeared by 0.1 eV, and their lifetimes, which would smooth peaks and dips, are left out.", "A reflectance is a flat surface's at normal incidence, and the colour is that of its mirror reflection in daylight. They and ε are means over polarisations. The film is free-standing and has that mean ε, and the sunlight is AM1.5G. The sphere is far smaller than the wavelength, and a value for a range is a mean over photon energy. The dip is the lowest clear local minimum from 390 to 750 nm, and its place is only rough.", "These are the figures of the magnetic order that is given, and can change much with that order. The plasma energy and colour can be far off if the moments are false.", "The lowest plasmon is taken as the first energy at which ε₁ rises through zero with an ε₂ under 2, or under 5 if that zero is sharp. The strongest peak of energy loss can lie far higher. Over 8 eV ε₁ often grazes zero, so the plasmon can be many eV wide, and another zero could have counted. Its energy hasn't been tested against measurement.", "The remaining notes are on the crystal's structure and ground state.", "r²SCAN puts the magnetic metals Cr, Fe and Co too low in energy beside many of their compounds, so one that has been made can seem unstable, most of all where that element is among its competing phases.", "r²SCAN can give a metal moments that are too large, or that the real one lacks, and can choose the wrong order."], "structure": {"cell": {"a": 2.996, "b": 4.214, "c": 8.4}, "sites": [["Ti", "1a", 0, 0, 0], ["Ti", "1c", 0, 0, 0.5], ["Ti", "2r", 0, 0.5, 0.2445], ["Fe", "1f", 0.5, 0.5, 0], ["Fe", "2s", 0.5, 0, 0.2539], ["Ni", "1h", 0.5, 0.5, 0.5]], "relaxed_in": "r²SCAN", "starting_structure": "a calculated one from the Alexandria database"}, "values": {"unscreened_plasma_energy_of_free_electrons_eV": 4.58, "least_unscreened_plasma_energy_over_polarisations_eV": 4.2, "polarisation_of_plasmon_and_onset": "along a", "lowest_plasmon_eV": 15.65, "interband_onset_eV": null, "reflectance_percent": {"450 nm": 50, "550 nm": 50, "633 nm": 53, "650 nm": 54}, "permittivity_at_633_nm": {"ε1": 3.4, "ε2": 23}, "dip_in_reflectance": {"wavelength_nm": 510, "reflectance_percent": 49}, "interband_ε2": {"0.5 eV": 33, "0.75 eV": 31, "1 eV": 29, "1.25 eV": 26, "1.5 eV": 25, "2 eV": 22, "3 eV": 21, "5 eV": 12}, "colour_CIELAB": {"L*": 76, "a*": 2, "b*": 1, "C*": 3}, "sunlight_absorbed_by_an_opaque_piece_percent": 44, "daylight_through_a_10_nm_film_percent": 22, "width_of_hyperbolic_range_eV": 0.0, "absorption_of_a_small_sphere_in_water_um2_per_um3": {"400 to 700 nm": 11, "700 to 1350 nm": 5.0}, "mean_interband_ε2_from_800_to_2500_nm": 28}, "ground_state": {"method": "r²SCAN", "program": "dft", "energy_above_hull_meV_per_atom": 17, "magnetic_order": "ferrimagnetic"}, "notes_on_the_results": {"notes": ["The free electrons' plasma energy is 4.58 eV (4.9 along a, 4.6 along b and 4.2 along c). The plasmon is given for light polarised along a, where the crystal conducts best. That polarisation's ε₁ first rises through zero at 1.23 eV, but with an ε₂ of 28 that is too damped to count as a plasmon. The lowest zero that is sharp, or has little loss, is the plasmon at 15.65 eV.", "Up to 8 eV, the mean ε₂ of the transitions between bands has a local peak of 25 at 3.4 eV. For light polarised along a, the ε₂ of the transitions between bands is already over 1 at 0.3 eV, the lowest energy that is looked at, so no onset is given. A clear window, in which it stays under 1 just above the plasmon, is looked for only where the plasmon lies under 5 eV.", "At 633 nm, depending on the polarisation, it reflects 53% along a, 52% along b and 55% along c, a contrast of 3 points.", "The absorption of a small sphere of it in water has no strong, clear peak between 0.5 and 5 eV, but rises to 39 μm² per μm³ by 5 eV. The sphere's plasmon needs ε₁ near −3.5 and a small ε₂.", "From 1.02 eV to 1.23 eV, ε₁ is negative for one polarisation and positive for another. But to count as hyperbolic it has to be larger in size than ε₂ in both, and no such range is 0.05 eV wide. Within that stretch it comes nearest at 1.05 eV, where ε is −1.2 + 32i along a, 1.1 + 28i along b and −1.3 + 31i along c."]}, "run_times": {"this_property": ["r²SCAN single point with independent-particle optics (8 atoms, 768 k-points, 136 bands, k·p interpolation between the k-points, spin-polarised): 78 s on 16 vCPUs (AMD EPYC)."]}}